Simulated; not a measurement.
{"title": "HCOOH breaking the Si–O back bond of (*O)₃SiF, on α-cristobalite SiO₂(101) with 4.9 single silanols per nm²", "sort": "cleavage of a back bond", "process": "chemical etching, by neutral molecules or atoms in a vacuum, with no ions, light or solvent", "equation": "(*O)₃SiF + HCOOH(g) → (*O)₂SiF(OCHO) + *OH", "notation": "A star marks an atom that is bound to the rest of the solid, a dot a dangling bond, and (g) one molecule or atom in the gas.", "surface": "α-cristobalite SiO₂(101) with 4.9 single silanols per nm². On the reacting Si atom, F took the place of OH.", "molecules": ["HCOOH, formic acid"], "series": [{"series": "A molecule breaks one of a surface atom's bonds (the proton's relay: none; the surface: α-cristobalite SiO₂(101) with 4.9 single silanols per nm²; the site: 1; the bond: to *O (a back bond); the atom's end groups: F; the atom's bonds to the solid: 3)", "what_changes": "the etchant", "here": "HCOOH"}, {"series": "A molecule breaks one of a surface atom's bonds (the etchant: HCOOH; the proton's relay: none; the surface: α-cristobalite SiO₂(101) with 4.9 single silanols per nm²; the site: 1; the bond: to *O (a back bond); the atom's bonds to the solid: 3)", "what_changes": "the atom's end groups", "here": "F"}, {"series": "A molecule breaks one of a surface atom's bonds (the etchant: HCOOH; the proton's relay: none; the atom's end groups: F; the atom's bonds to the solid: 3; the kind of bond: one to the solid)", "what_changes": "the surface and its site", "here": "α-cristobalite SiO₂(101) with 4.9 single silanols per nm²; site 1; (*O)₃SiF; bond to *O (a back bond)"}, {"series": "A molecule breaks one of a surface atom's bonds (the etchant: HCOOH; the proton's relay: none; the surface: α-cristobalite SiO₂(101) with 4.9 single silanols per nm²; the site: 1; the atom's end groups at first: F; the kind of bond: one to the solid; the earlier steps' gas: HF)", "what_changes": "the number of earlier steps on that atom", "here": "0, (*O)₃SiF, bond to *O (a back bond)"}], "method": {"slab": "The slab was cut from the bulk crystal, with two sheets of tetrahedra. Its lowest layers are held at the bulk's places, and their cut bonds are capped with H. Its top was annealed with the learned potential PET-MAD-S 1.6, and r²SCAN+rVV10 then chose among several forms. For this record DFT relaxed all but the 40 held atoms of the slab's 111 (Si₃₂H₁₅O₆₃F), in a periodic cell of 12.86 by 12.86 Å at 99° (1.63 nm²) that is 25 Å high. The cell's sides and the held atoms' places were set beforehand, with our DFT code, another plane-wave PAW code.", "dft": "Plane-wave PAW DFT in VASP 6.6.1, with a cutoff of 500 eV, the Γ point alone, Gaussian smearing of 0.01 eV and a dipole correction. Each gas is one molecule in a box, at the same cutoff. The PAW datasets are VASP's C_GW_new, F_GW_new, H_GW, O_GW_new and Si, whose projectors are applied in real space on slabs. Structures were converged on r²SCAN+rVV10's own forces, to 0.03 eV/Å unless a doubt says otherwise, by our optimiser, in which a learned potential only chooses the next point. Each energy is then a single point from a fresh start, with its total moment held at a whole number. Where a closed shell on a slab had orbitals that polarise easily, or a narrow gap, a start with opposed moments was tried too, and a triplet if that won, if the gap was narrow or, in r²SCAN+rVV10, if one atom had filled and empty levels close together. A molecule with a small gap was tried at other total moments. Other methods began from r²SCAN+rVV10's moments, and on a slab kept an open shell's total. The lowest state is given, and that search can miss a lower one. The values in HSE06-D3(BJ), rev-vdW-DF2 and RPBE are such single points on r²SCAN+rVV10's structures, and not those methods' own minima or saddles. RPBE has no dispersion term, so can put a state that dispersion binds, as it does a large adsorbed molecule, far too high. Short launches in RPBE start each run, seed its spins, and print the charges of r²SCAN+rVV10's orbitals, which they then hold still. Their energies and forces, of which VASP can warn, aren't used. HSE06's exact exchange is on VASP's coarser grid (PRECFOCK = Fast), which by an estimate puts about 1% of such cases off by 0.02 to 0.05 eV, or over 10% of a small value.", "search": "Paths were searched with the potential PET-MAD (PET-MAD-S 1.6, learned from r²SCAN without spin), with D3(BJ) added. From 3 choices of reacting atoms it relaxed 172 poses with the bonds half made, tried to climb from 24 of them to saddles, and drove the bonds from 16 other starts, and found 34 paths, repeats included. 5 of the lowest paths were then tried in DFT. The record gives one that runs downhill from the gas if there is one, and otherwise the lowest, preferring those without side reactions. Each saddle has a negative curvature in DFT, and was followed down on both sides. A lower path, or another reaction altogether, may exist. Any barrier between the gas and the path's start wasn't searched for in DFT. Beside those counts, a second search from 40 new starts, with another learned potential, offered DFT two further paths. The lowest product was also sought by a second search, from new starts.", "clusters": "A value “on a cluster” is the slab's in HSE06-D3(BJ), plus the named method's less HSE06-D3(BJ)'s on CH7FO5Si2, which is cut from each structure around the reacting atoms, with H on its 5 cut bonds. A gas is its own cluster. Those runs are PySCF's, all-electron and scalar-relativistic (X2C), with density fitting and no counterpoise correction. The functionals are in x2c-TZVPPall with added diffuse functions, and the VV10 and rVV10 terms are evaluated on densities that were converged without them. CCSD(T) is on restricted Hartree–Fock orbitals in x2c-TZVPPall, with a frozen core, and without the empty natural orbitals that MP2 and HSE06 hardly fill. MP2 adds those orbitals and the step to x2c-QZVPPall with diffuse functions, without extrapolating. Whatever the cluster leaves out, such as most of a molecule's binding by dispersion, stays the hybrid's. As a test of the cut, the change from r²SCAN+rVV10 to HSE06-D3(BJ) in the barrier differs by 0.02 eV between cluster and slab, or 2% of that value. In six steps of deposition, ωB97M-V's values on a cluster lay a mean 0.07 eV (6%) from its values on the whole slab in our DFT code, mostly binding more, and 0.19 eV (25%) for one adsorption.", "zero_point_terms": "They are harmonic, from the vibrations of 11 atoms at and around the reacting bonds, with all the others held. DFT's are from central differences of 0.03 Å, which soften the turning of an X–H, so that a free H₂'s or HF's reads up to about 200i cm⁻¹. "}, "known_errors": ["Where 17 saddles from the same search were set against experiments, mostly for small molecules on silicon and metals, r²SCAN+rVV10's energy from the gas was off by 0.38 eV on average (70% of their mean size), and too low in 16. Against seven measured activation energies of eliminations from silanes, halodisilanes and germanes in the gas, r²SCAN+rVV10 with zero-point terms was off by 0.18 eV on average (8%), and missed our mark on the changes between like reactions (0.28 eV off, or about 100% of their mean size). On those molecules ωB97M-V (7%) and CCSD(T) (5%) met our marks. The highest step of one atom's removal didn't predict the measured activation energies of eight whole etches of Si and SiO₂, and missed our mark. Three of those, all by halogens or their atoms, had a stage for which no path to a stable product was found, and the other five were off by 0.8 eV on average (about 80%). These checks, and any counts of repeated searches, are from calculations in our DFT code, another code. The quickest 26 of 28 steps that were searched afresh in both codes had the same sort of outcome, though in one a search found only a part of the path. Their r²SCAN+rVV10 barriers and other energies differed by a mean 0.018 eV (under 2%), and by at most 0.05 eV but for two reaction energies (0.13 and 0.28 eV), whose searches probably found different products. The other 2 weren't compared.", "In a random 44 steps with a whole barrier, a harder search from another seed moved that by a mean 0.04 eV (3%), and lowered no highest saddle by over 0.05 eV, but in two it found only a barrier 0.3 or 0.5 eV (5 or 48%) higher. Of eight with a partial or stray path, it lowered one by 1.05 eV (75% of those barriers' mean). Of 11 with no barrier, it gave a saddle in one. ", "Energies are electronic ones, extrapolated to no smearing, with no zero-point, thermal or entropy terms and no spin–orbit coupling. They hold for this slab and coverage, and the slab's size wasn't varied for this case."], "reacting_bonds": {"mechanism_searched": "The reacting Si atom gains OCHO, and the O atom from which it parts gains H.", "site_and_mechanism": "directly", "bonds_to_form": ["Si81–O114", "O85–H115"], "bonds_to_break": ["O112–H115", "Si81–O85"]}, "outcome": "Two saddles were found on the path.", "values": [{"quantity": "barrier", "definition": "The energy of saddle 2 less that of the adsorbed complex. It's the path's largest rise from a minimum to a later saddle. The path itself starts 0.13 eV above the latter, and no barrier between those two was calculated. Each method takes its own largest such value, among the sound states that it calculated, so in CCSD(T) on a cluster it's from the adsorbed complex to saddle 1.", "eV": {"r²SCAN+rVV10": 1.38, "CCSD(T) on a cluster": 1.48, "HSE06-D3(BJ)": 1.48, "rev-vdW-DF2": 1.44, "RPBE": 1.7, "ωB97M-V on a cluster": 1.4}, "agreement": "The slab's 3 methods with dispersion span 0.10 eV, or 7% of r²SCAN+rVV10's value.", "zero_point_term_to_add_eV": {"r²SCAN+rVV10": -0.04}}, {"quantity": "saddle's energy from the gas", "definition": "The energy of saddle 2 less that of the reactants apart. It's negative where the saddle lies below the gas's level. Each method takes its own largest such value, among the sound states that it calculated, so in CCSD(T) on a cluster it's from the reactants apart to saddle 1.", "eV": {"r²SCAN+rVV10": 0.67, "CCSD(T) on a cluster": 0.8, "HSE06-D3(BJ)": 0.79, "rev-vdW-DF2": 0.8, "RPBE": 1.52, "ωB97M-V on a cluster": 0.72}, "agreement": "The slab's 3 methods with dispersion agree on the sign, and span 0.13 eV, or 19% of r²SCAN+rVV10's value. RPBE, without dispersion, has the same sign as r²SCAN+rVV10.", "zero_point_term_to_add_eV": {"r²SCAN+rVV10": 0.01}}, {"quantity": "reverse barrier", "definition": "The energy of saddle 2 less that of the path's end. It's the largest such rise on the way back from the path's end. Each method takes its own largest such value, among the sound states that it calculated, so in CCSD(T) on a cluster it's from the path's end to saddle 1.", "eV": {"r²SCAN+rVV10": 0.12, "CCSD(T) on a cluster": 0.13, "HSE06-D3(BJ)": 0.1, "rev-vdW-DF2": 0.1, "RPBE": 0.04, "ωB97M-V on a cluster": 0.1}, "agreement": "The slab's 3 methods with dispersion span 0.02 eV, or 17% of r²SCAN+rVV10's value.", "zero_point_term_to_add_eV": {"r²SCAN+rVV10": -0.02}}, {"quantity": "adsorption energy", "definition": "The energy of the adsorbed complex less that of the reactants apart. It's negative where the gas binds, before it reacts. Only places near the reacting sites were searched.", "eV": {"r²SCAN+rVV10": -0.71, "CCSD(T) on a cluster": -0.68, "HSE06-D3(BJ)": -0.69, "rev-vdW-DF2": -0.64, "RPBE": -0.18, "ωB97M-V on a cluster": -0.68}, "agreement": "The slab's 3 methods with dispersion agree on the sign, and span 0.07 eV, or 10% of r²SCAN+rVV10's value. RPBE, without dispersion, has the same sign as r²SCAN+rVV10.", "zero_point_term_to_add_eV": {"r²SCAN+rVV10": 0.05}}, {"quantity": "reaction energy", "definition": "The energy of the path's end less that of the reactants apart. It's negative where the step releases energy. The product is the minimum in which this path ends, and may not be the lowest.", "eV": {"r²SCAN+rVV10": 0.54, "CCSD(T) on a cluster": 0.67, "HSE06-D3(BJ)": 0.68, "rev-vdW-DF2": 0.7, "RPBE": 1.47, "ωB97M-V on a cluster": 0.62}, "agreement": "The slab's 3 methods with dispersion agree on the sign, and span 0.16 eV, or 30% of r²SCAN+rVV10's value. RPBE, without dispersion, has the same sign as r²SCAN+rVV10.", "zero_point_term_to_add_eV": {"r²SCAN+rVV10": 0.03}}, {"quantity": "reaction energy to the lowest product found", "definition": "The same equation's energy, to the lowest product of a separate search over sites and conformers, which a learned potential proposed and DFT relaxed. No path to that product was calculated. This case's series take this value. Its route or site: directly. In it O57 is bonded to H115 and Si53; Si81 is bonded to F111, O78, O85 and O114; O112 is bonded to C113; O114 is bonded to C113 and Si81; H115 is bonded to O57.", "eV": {"r²SCAN+rVV10": -0.15, "HSE06-D3(BJ)": -0.02, "rev-vdW-DF2": -0.03, "RPBE": 0.73}, "agreement": "The slab's 3 methods with dispersion agree on the sign, and span 0.13 eV, or 87% of r²SCAN+rVV10's value. RPBE, without dispersion, has the opposite sign to r²SCAN+rVV10."}], "rate_constants": {"about": "log₁₀ of rates in s⁻¹ over one saddle at one site, by harmonic transition-state theory. Each takes its method's energies, and r²SCAN+rVV10's quantum vibrations of the atoms that the zero-point terms cover, with those under 50 cm⁻¹ raised to that. The spread is that of the methods with dispersion. It isn't the whole error, since tunnelling, other paths, anharmonic motion and the other atoms' entropy are left out. None is given where a barrier is too low for the theory, or from a molecule that the method binds by under 3kT. They haven't been checked against measurements, and aren't rates of growth or etching.", "tables": [{"of": "From the gas over saddle 2. It's for a free site and an ideal gas at 1 Torr, and holds while adsorbed molecules mostly desorb again. None is given where they would mostly fill the site.", "rates": [{"celsius": 25, "log10_per_second": {"r²SCAN+rVV10": -10.8, "CCSD(T) on a cluster": -12.9, "HSE06-D3(BJ)": -12.8, "rev-vdW-DF2": -13.0, "RPBE": -25.1, "ωB97M-V on a cluster": -11.7}, "spread_in_decades": 2.2}, {"celsius": 250, "log10_per_second": {"r²SCAN+rVV10": -5.6, "CCSD(T) on a cluster": -6.8, "HSE06-D3(BJ)": -6.8, "rev-vdW-DF2": -6.9, "RPBE": -13.8, "ωB97M-V on a cluster": -6.1}, "spread_in_decades": 1.3}, {"celsius": 600, "log10_per_second": {"r²SCAN+rVV10": -2.7, "CCSD(T) on a cluster": -3.4, "HSE06-D3(BJ)": -3.4, "rev-vdW-DF2": -3.4, "RPBE": -7.6, "ωB97M-V on a cluster": -3.0}, "spread_in_decades": 0.7}]}, {"of": "From the adsorbed complex over saddle 2. The molecule can desorb instead, so this doesn't rank gases by how readily they react.", "rates": [{"celsius": 25, "log10_per_second": {"r²SCAN+rVV10": -10.4, "CCSD(T) on a cluster": -12.0, "HSE06-D3(BJ)": -12.2, "rev-vdW-DF2": -11.5, "RPBE": -15.8, "ωB97M-V on a cluster": -10.8}, "spread_in_decades": 1.8}, {"celsius": 250, "log10_per_second": {"r²SCAN+rVV10": -0.6, "CCSD(T) on a cluster": -1.5, "HSE06-D3(BJ)": -1.6, "rev-vdW-DF2": -1.3, "RPBE": null, "ωB97M-V on a cluster": -0.8}, "spread_in_decades": 1.0}, {"celsius": 600, "log10_per_second": {"r²SCAN+rVV10": 4.6, "CCSD(T) on a cluster": 4.1, "HSE06-D3(BJ)": 4.0, "rev-vdW-DF2": 4.2, "RPBE": null, "ωB97M-V on a cluster": 4.5}, "spread_in_decades": 0.6}]}, {"of": "Backwards from the path's end over saddle 2.", "rates": [{"celsius": 25, "log10_per_second": {"r²SCAN+rVV10": 10.6, "CCSD(T) on a cluster": 10.6, "HSE06-D3(BJ)": 11.0, "rev-vdW-DF2": 11.0, "RPBE": null, "ωB97M-V on a cluster": 11.1}, "spread_in_decades": 0.5}, {"celsius": 250, "log10_per_second": {"r²SCAN+rVV10": 11.5, "CCSD(T) on a cluster": 11.5, "HSE06-D3(BJ)": 11.7, "rev-vdW-DF2": 11.7, "RPBE": null, "ωB97M-V on a cluster": 11.7}, "spread_in_decades": 0.2}, {"celsius": 600, "log10_per_second": {"r²SCAN+rVV10": 11.9, "CCSD(T) on a cluster": 11.9, "HSE06-D3(BJ)": 12.1, "rev-vdW-DF2": 12.1, "RPBE": null, "ωB97M-V on a cluster": 12.1}, "spread_in_decades": 0.2}]}]}, "states": {"about": "All of these are r²SCAN+rVV10's, unless a key names another method. An atom's number is its place in the cell, and a bonded neighbour is any atom within about 1.3 times the sum of the covalent radii, which at a saddle can be a mere contact. Energies count from the surface before the step, with any arriving gas far away. An imaginary wavenumber is from DFT's curvature along a direction that the optimiser's model gave, so its size is roughly a lower limit. Stiff vibrations are the harmonic ones above 1300 cm⁻¹, of the atoms around the reacting bonds alone. A slab's gap and edges are those of the whole thin slab at its k-points, surface states and underside included, so they aren't the material's own. Where a molecule has no bound empty level, its LUMO is a state of its box. The dipole is the whole cell's, and is positive where its positive end is on top. Bader's charges are from VASP's smooth valence density, in basins that critic2 found, and in tests lay up to 0.23 e from those of our DFT code (about 6% of Si's, and 10% of H's). ", "in_order": [{"state": "the surface before the step", "is": "a minimum", "lengths_Å": {"Si81–O85": 1.61}, "bonded_neighbours_Å": {"Si81": "F111 1.58, O85 1.61, O57 1.61, O78 1.61", "O85": "Si81 1.61, Si61 1.62"}, "bader_charges_e": {"Si81": 3.26, "O85": -1.62}, "gap_eV": {"r²SCAN+rVV10": 6.68, "HSE06-D3(BJ)": 7.75}, "band_edges_from_the_vacuum_eV": {"r²SCAN+rVV10": {"highest_filled": -8.21, "lowest_empty": -1.53}, "HSE06-D3(BJ)": {"highest_filled": -9.15, "lowest_empty": -1.4}}, "dipole_e_Å": -0.08, "angles_deg": {"Si81–O85–Si61": 141}}, {"state": "the arriving gas", "is": "a molecule of CH₂O₂", "lengths_Å": {"O112–H115": 0.97}, "stiff_vibrations_per_cm": [1392, 1813, 3029, 3675], "bonded_neighbours_Å": {"O112": "H115 0.97, C113 1.34", "O114": "C113 1.20", "H115": "O112 0.97"}, "bader_charges_e": {"O112": -1.19, "O114": -1.2, "H115": 0.64}, "homo_lumo_gap_eV": {"r²SCAN+rVV10": 6.05, "HSE06-D3(BJ)": 7.46}}, {"state": "the adsorbed complex", "is": "a minimum off the path, the lowest that was found with the gas whole, which may lie at another site", "energy_eV": -0.71, "lengths_Å": {"O112–H115": 0.99, "O114–H103": 1.72, "H115–O105": 1.78}, "stiff_vibrations_per_cm": [1380, 1413, 1777, 3002, 3361], "bonded_neighbours_Å": {"H103": "O99 0.99", "O105": "H108 0.97, Si82 1.64", "O112": "H115 0.99, C113 1.32", "O114": "C113 1.21", "H115": "O112 0.99"}, "bader_charges_e": {"H103": 0.7, "O105": -1.48, "O112": -1.24, "O114": -1.22, "H115": 0.7, "sum over the atoms from the gas": 0.0}, "gap_eV": {"r²SCAN+rVV10": 6.05, "HSE06-D3(BJ)": 7.22}, "dipole_e_Å": -0.16}, {"state": "the path's start", "is": "a minimum", "energy_eV": -0.58, "lengths_Å": {"Si81–O114": 3.4, "O85–H115": 1.96, "O112–H115": 0.98, "Si81–O85": 1.62}}, {"state": "saddle 1", "is": "a saddle", "energy_eV": 0.54, "lengths_Å": {"Si81–O114": 1.8, "O85–H115": 1.12, "O112–H115": 1.29, "Si81–O85": 1.84}, "angles_deg": {"O85–Si81–O114": 85, "O112–H115–O85": 162, "Si81–O85–H115": 108}, "stiff_vibrations_per_cm": [1377, 1397, 1716, 1784, 3089], "bonded_neighbours_Å": {"Si81": "O78 1.63, O57 1.64, O114 1.80, O85 1.84, F111 1.64", "O85": "H115 1.12, Si61 1.66, Si81 1.84", "O112": "C113 1.24", "O114": "C113 1.29, Si81 1.80", "H115": "O85 1.12"}, "bader_charges_e": {"Si81": 3.26, "O85": -1.55, "O112": -1.18, "O114": -1.34, "H115": 0.66, "sum over the atoms from the gas": -0.07}, "gap_eV": {"r²SCAN+rVV10": 5.51, "HSE06-D3(BJ)": 6.92}, "dipole_e_Å": 0.14}, {"state": "intermediate 1", "is": "a minimum", "energy_eV": 0.53, "lengths_Å": {"Si81–O114": 1.75, "O85–H115": 1.05, "O112–H115": 1.44, "Si81–O85": 1.91}}, {"state": "saddle 2", "is": "a saddle", "energy_eV": 0.67, "lengths_Å": {"Si81–O114": 1.67, "O85–H115": 0.97, "O112–H115": 2.16, "Si81–O85": 2.36}, "angles_deg": {"O85–Si81–O114": 75, "O112–H115–O85": 121, "Si81–O85–H115": 99}, "stiff_vibrations_per_cm": [1394, 1742, 3038, 3684], "bonded_neighbours_Å": {"Si81": "O57 1.60, O78 1.61, O114 1.67, F111 1.61", "O85": "H115 0.97, Si61 1.63", "O112": "C113 1.21", "O114": "C113 1.33, Si81 1.67", "H115": "O85 0.97"}, "bader_charges_e": {"Si81": 3.25, "O85": -1.46, "O112": -1.2, "O114": -1.38, "H115": 0.67, "sum over the atoms from the gas": -0.15}, "gap_eV": {"r²SCAN+rVV10": 5.86, "HSE06-D3(BJ)": 7.29}, "dipole_e_Å": 0.07}, {"state": "the path's end", "is": "a minimum", "energy_eV": 0.54, "lengths_Å": {"Si81–O114": 1.67, "O85–H115": 0.97, "O112–H115": 3.86, "Si81–O85": 2.59}, "stiff_vibrations_per_cm": [1388, 1727, 3057, 3714], "bonded_neighbours_Å": {"Si81": "F111 1.59, O57 1.60, O78 1.61, O114 1.67", "O85": "H115 0.97, Si61 1.63", "O112": "C113 1.21", "O114": "C113 1.33, Si81 1.67", "H115": "O85 0.97"}, "bader_charges_e": {"Si81": 3.24, "O85": -1.45, "O112": -1.22, "O114": -1.36, "H115": 0.66, "sum over the atoms from the gas": -0.15}, "gap_eV": {"r²SCAN+rVV10": 5.88, "HSE06-D3(BJ)": 7.3}, "dipole_e_Å": -0.02}]}, "structures": {"about": "Positions in Å of the reacting groups and the atoms that hold them, with the vacuum along +z. The minima and saddles are r²SCAN+rVV10's. The slab is periodic in its plane, so two bonded atoms may be printed a cell apart.", "the path's start": "O57 5.32 11.22 11.61; Si61 7.38 14.12 11.88; O78 3.70 13.11 12.39; Si81 5.06 12.34 12.73; O85 6.29 13.40 12.87; F111 4.91 11.66 14.14; O112 5.74 15.12 15.13; C113 4.45 15.14 15.45; O114 3.64 14.32 15.10; H115 5.91 14.38 14.52; H116 4.22 16.02 16.07", "saddle 1": "O57 5.58 11.44 11.67; Si61 7.34 14.12 11.84; O78 3.68 13.21 12.43; Si81 4.87 12.22 12.94; O85 6.21 13.48 12.88; F111 4.04 10.88 13.39; O112 5.84 14.54 14.98; C113 5.25 13.55 15.41; O114 4.92 12.51 14.71; H115 6.11 14.13 13.78; H116 4.96 13.49 16.46", "saddle 2": "O57 5.52 11.34 11.75; Si61 7.38 14.23 11.83; O78 3.65 13.08 12.49; Si81 4.67 11.93 12.97; O85 6.19 13.74 12.83; F111 3.72 10.70 13.38; O112 4.66 14.13 15.13; C113 5.23 13.08 15.35; O114 5.34 12.07 14.50; H115 5.64 14.43 13.23; H116 5.72 12.85 16.31", "the path's end": "O57 5.49 11.33 11.74; Si61 7.39 14.29 11.82; O78 3.65 13.08 12.45; Si81 4.59 11.87 12.95; O85 6.20 13.89 12.86; F111 3.66 10.64 13.34; O112 3.28 12.64 15.39; C113 4.47 12.44 15.47; O114 5.27 12.13 14.46; H115 5.46 14.50 12.81; H116 5.03 12.51 16.41"}, "run_times": ["search for the lowest product with the learned potential PET-MAD and D3(BJ) (116 atoms): 623 s on 16 vCPUs (AMD EPYC).", "search for the step's paths with the learned potential PET-MAD and D3(BJ) (116 atoms): 6,121 s on 16 vCPUs (AMD EPYC).", "starts for a second search with the learned potential PET-MAD and D3(BJ) (116 atoms): 400 s on 8 vCPUs (Intel Xeon).", "searches for saddles and their ends with a learned potential, and not DFT (116 atoms): 163 s on one shared H100.", "single points on a second search's paths with the learned potential PET-MAD and D3(BJ) (116 atoms): 149 s on 4 vCPUs (AMD EPYC).", "first guesses at the step's saddles with the learned potential PET-MAD and D3(BJ) (116 atoms): 651 s on 16 vCPUs (AMD EPYC).", "relaxations with a learned potential, and not DFT (116 atoms): 60 s on one shared H100.", "checks of the proposed structures with the learned potential PET-MAD and D3(BJ) (116 atoms): 69 s on 8 vCPUs (AMD EPYC).", "single points of a molecule or a capped cluster in HSE06-D3(BJ), ωB97M-V, r²SCAN+rVV10, in a triple-zeta basis, in PySCF, 6 runs (5 to 16 atoms): 19 to 116 s each on 8 vCPUs (AMD EPYC).", "CCSD(T) of a molecule or a capped cluster in a triple-zeta basis, with MP2 in a quadruple-zeta one, in PySCF, 2 runs (5 to 11 atoms): 14 to 143 s each on 8 vCPUs (AMD EPYC).", "CCSD(T) of a molecule or a capped cluster in a triple-zeta basis, with MP2 in a quadruple-zeta one, in PySCF, 4 runs (16 atoms): 504 to 854 s each on 16 vCPUs (AMD EPYC)."]}